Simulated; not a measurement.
{"conductor": "Ir (fcc)", "space_group": "Fm-3m (225)", "shape": "a free-standing (110) film", "atoms_in_the_bare_cut's_repeat": "Ir8", "cover_on_the_upper_face": "H", "nominal_thickness_nm_at_r²SCAN's_lattice": 1.09, "series": ["The (110) films of Ir (fcc), with H on the upper face", "Covers on the 1.09 nm (110) film of Ir (fcc)"], "about": "The ballistic conductance counts the channels that are open along the current, with the atoms at rest. It's the most that this perfect periodic structure could pass, with ideal contacts, and isn't a resistivity: a real line conducts far less once it's longer than a mean free path, and roughness can scatter its surface's states most.", "method": "Plane-wave PAW DFT in VASP, in r²SCAN, PBEsol, RPBE and PBEsol+SOC, at 450 eV, with the datasets H and Ir, about 13 Å of vacuum and no dipole correction. The structure is r²SCAN's, and in PBEsol and RPBE it's scaled evenly to that method's own bulk volume, without being relaxed again. PBEsol+SOC adds spin–orbit coupling to PBEsol's converged potential, without further self-consistency. The self-consistent run, which gives the work function, has a Gaussian smearing of 0.06 eV, and k-points that span 60 Å or more. In its fixed potential we took the bands and their slopes at 204 k-points in r²SCAN. Our own script then continued each level linearly across its cell of that mesh, found the chemical potential at 300 K, and averaged the number of open channels over the electrons' energies. The bulk's values are calculated likewise, along the same direction. The nominal thickness is that of a layer that holds the conductor's atoms at the bulk's mean volume for an atom. The adsorption energy is over the bare film and half of a molecule of H2, at 0 K and with no zero-point energy, so a negative one binds. 1 fΩ m² is 10⁻¹⁵ Ω m², and one quantum is 77.5 µS.", "structure_found_by": "It's a flat cut through the crystal. It keeps r²SCAN's bulk lattice along its plane, in the shortest repeat. PBEsol relaxed all its atoms, both as cut and from a shaken start with no symmetry. The shaken one ended no lower, to within 5 meV, so r²SCAN then relaxed the other. Longer repeats and other packings weren't searched, so it needn't be the lowest form, and a real film might reconstruct or break up. One H atom in each repeat was then set on the upper face at 6 places in turn, and the whole film was shaken and relaxed in PBEsol. Those ended up to 0.19 eV apart, and r²SCAN relaxed the lowest, in any symmetry that it nearly had and that cost it no energy. It did the same for the next that was over 0.02 eV higher, and this is the lower of the two. Other coverages, other orders and starts beneath the face weren't tried. The cover has one atom in each repeat of the bare film, or 9.5 per nm². It's perfectly ordered, so it changes the bands but scatters nothing. Its atoms lie 2.7 Å apart, in rows that are 3.9 Å apart and run at 0° to [1-10] and 90° to [001]. r²SCAN's relaxation has 0.1 eV of smearing, and k-points that span 40 Å or more. With those it also tried a start with parallel moments and one with mixed signs. No moment of 0.1 μB stayed that lowers the cell by 3 meV, so the final runs start with no spin. The bare film, with which it's compared, is magnetic.", "tests": "Our sums gave free electrons' exact conductance within 1% in one, two and three dimensions, but they can miscount at a node or a small gap, usually upwards, unless the mesh there is very fine. Several metals' bulk conductances are within about 1% of those that a second code, our DFT code, gave by another method, and CoSi's and CuAl2's within 3%. A finer mesh moved most tested bulks' by at most about 1%. In seven films, of Cu, Ru, Mo, NiAl, MoP, CoSi and NbAs, a cutoff of 600 eV, 5 Å more vacuum, denser k-points or a finer mesh for the bands moved r²SCAN's conductance by at most 1.1%, its excess energy by 0.4% and its work function by 0.03 eV (0.7%). ", "lab_check": "The conductance hasn't been checked against measurements. The work functions missed our check, on 24 clean faces of ten elements, in films of 1.5 nm or more, against Derry, Kern and Worth's recommended values (as arXiv:1902.07811 quotes them). On average r²SCAN's were 0.28 eV (5.9%) off, PBEsol's 0.20 eV (4.2%) and RPBE's 0.41 eV (8.7%), mostly too low, where our mark was 5%. Their changes between faces were 38 to 43% off, against a mark of 35%, though about 89% had the right sign.", "doubts": ["Some of these results are doubtful; see the notes after them."], "results": {"r²SCAN": {"ballistic_conductance_along": {"[1-10]": {"in_quanta_of_2e2_over_h_per_nm_of_width": 22.9, "per_area_of_the_cross_section_per_fOhm_m2": 1.63, "the_bulk's_per_fOhm_m2": 2.01, "over_the_bulk's": 0.81, "over_the_bare_film's": 1.06, "quanta_with_the_chemical_potential_shifted_by_eV": {"-0.2": 19.1, "-0.1": 22.0, "+0.1": 20.8, "+0.2": 21.9}, "conductivity_over_the_bulk's_if_all_states_had_one_lifetime": 0.54}, "[001]": {"in_quanta_of_2e2_over_h_per_nm_of_width": 14.9, "per_area_of_the_cross_section_per_fOhm_m2": 1.06, "the_bulk's_per_fOhm_m2": 2.02, "over_the_bulk's": 0.523, "over_the_bare_film's": 0.847, "quanta_with_the_chemical_potential_shifted_by_eV": {"-0.2": 13.8, "-0.1": 15.5, "+0.1": 13.3, "+0.2": 14.6}, "conductivity_over_the_bulk's_if_all_states_had_one_lifetime": 0.244}}, "density_of_states_at_the_chemical_potential_per_eV_and_atom_of_the_conductor": 1.24, "the_bulk's_density_of_states": 0.876, "mean_of_the_two_faces'_work_functions_eV": 5.23, "adsorption_energy_eV_per_atom": -0.64}, "PBEsol": {"lengths_scaled_by": 0.9951, "ballistic_conductance_along": {"[1-10]": {"in_quanta_of_2e2_over_h_per_nm_of_width": 23.0, "per_area_of_the_cross_section_per_fOhm_m2": 1.65, "the_bulk's_per_fOhm_m2": 2.04, "over_the_bulk's": 0.805, "over_the_bare_film's": 0.987, "quanta_with_the_chemical_potential_shifted_by_eV": {"-0.2": 18.9, "-0.1": 21.9, "+0.1": 21.0, "+0.2": 22.1}, "conductivity_over_the_bulk's_if_all_states_had_one_lifetime": 0.534}, "[001]": {"in_quanta_of_2e2_over_h_per_nm_of_width": 14.9, "per_area_of_the_cross_section_per_fOhm_m2": 1.06, "the_bulk's_per_fOhm_m2": 2.06, "over_the_bulk's": 0.516, "over_the_bare_film's": 0.756, "quanta_with_the_chemical_potential_shifted_by_eV": {"-0.2": 14.1, "-0.1": 16.1, "+0.1": 13.2, "+0.2": 15.0}, "conductivity_over_the_bulk's_if_all_states_had_one_lifetime": 0.238}}, "density_of_states_at_the_chemical_potential_per_eV_and_atom_of_the_conductor": 1.28, "the_bulk's_density_of_states": 0.895, "mean_of_the_two_faces'_work_functions_eV": 5.27, "adsorption_energy_eV_per_atom": -0.8}, "RPBE": {"lengths_scaled_by": 1.0091, "ballistic_conductance_along": {"[1-10]": {"in_quanta_of_2e2_over_h_per_nm_of_width": 22.6, "per_area_of_the_cross_section_per_fOhm_m2": 1.59, "the_bulk's_per_fOhm_m2": 1.99, "over_the_bulk's": 0.8, "over_the_bare_film's": 0.973, "quanta_with_the_chemical_potential_shifted_by_eV": {"-0.2": 18.6, "-0.1": 21.3, "+0.1": 20.9, "+0.2": 22.1}, "conductivity_over_the_bulk's_if_all_states_had_one_lifetime": 0.535}, "[001]": {"in_quanta_of_2e2_over_h_per_nm_of_width": 14.8, "per_area_of_the_cross_section_per_fOhm_m2": 1.04, "the_bulk's_per_fOhm_m2": 2.01, "over_the_bulk's": 0.52, "over_the_bare_film's": 0.756, "quanta_with_the_chemical_potential_shifted_by_eV": {"-0.2": 13.3, "-0.1": 15.5, "+0.1": 13.3, "+0.2": 15.4}, "conductivity_over_the_bulk's_if_all_states_had_one_lifetime": 0.243}}, "density_of_states_at_the_chemical_potential_per_eV_and_atom_of_the_conductor": 1.37, "the_bulk's_density_of_states": 0.967, "mean_of_the_two_faces'_work_functions_eV": 5.06, "adsorption_energy_eV_per_atom": -0.47}, "PBEsol+SOC": {"lengths_scaled_by": 0.9951, "ballistic_conductance_along": {"[1-10]": {"in_quanta_of_2e2_over_h_per_nm_of_width": 20.9, "per_area_of_the_cross_section_per_fOhm_m2": 1.5, "the_bulk's_per_fOhm_m2": 1.94, "over_the_bulk's": 0.771, "over_the_bare_film's": 1.11, "quanta_with_the_chemical_potential_shifted_by_eV": {"-0.2": 18.0, "-0.1": 19.8, "+0.1": 20.3, "+0.2": 19.6}, "conductivity_over_the_bulk's_if_all_states_had_one_lifetime": 0.509}, "[001]": {"in_quanta_of_2e2_over_h_per_nm_of_width": 13.9, "per_area_of_the_cross_section_per_fOhm_m2": 0.993, "the_bulk's_per_fOhm_m2": 1.95, "over_the_bulk's": 0.51, "over_the_bare_film's": 0.96, "quanta_with_the_chemical_potential_shifted_by_eV": {"-0.2": 12.1, "-0.1": 14.2, "+0.1": 13.6, "+0.2": 13.7}, "conductivity_over_the_bulk's_if_all_states_had_one_lifetime": 0.222}}, "density_of_states_at_the_chemical_potential_per_eV_and_atom_of_the_conductor": 1.31, "the_bulk's_density_of_states": 0.91}}, "agreement_on_the_conductance_per_area": {"[1-10]": {"range_across_methods_as_percent_of_their_mean": 9, "it_is": "below the bulk's in every method"}, "[001]": {"range_across_methods_as_percent_of_their_mean": 7, "it_is": "below the bulk's in every method"}}, "inside_the_film": {"about": "In r²SCAN. The shares of the conductance along [1-10] weigh each state by its projections on the atoms' spheres, which favour d orbitals.", "layers": 8, "spacings_of_the_top_layers_in_the_bulk_and_here_A": [[1.362, 1.296], [1.362, 1.396], [1.362, 1.363]], "the_cover": {"atoms_per_nm2": 9.5, "height_over_the_conductor's_highest_atom_A": 1.15, "bonds_within_1.25_times_its_shortest_A": {"Ir": [1.79, 1.79]}, "percent_of_the_conductance": 0.2}, "percent_of_the_conductance_by_layer_from_the_top": [["Ir", 15.8], ["Ir", 14.6], ["Ir", 9.9], ["Ir", 9.9], ["Ir", 10.6], ["Ir", 9.6], ["Ir", 12.7], ["Ir", 16.8]]}, "structure_in_r²SCAN": {"repeat_A": [[2.724, 0.0, 0.0], [0.0, 3.8524, 0.0]], "currents'_directions": {"[1-10]": [1.0, 0.0, 0.0], "[001]": [0.0, 1.0, 0.0]}, "atoms_A": [["Ir", 1.352, 2.109, 7.505], ["Ir", -0.01, 0.182, 8.694], ["Ir", 1.352, 2.109, 10.117], ["Ir", -0.01, 0.182, 11.473], ["Ir", 1.352, 2.109, 12.791], ["Ir", -0.01, 0.182, 14.153], ["Ir", 1.352, 2.109, 15.55], ["Ir", -0.01, 0.182, 16.845], ["H", 1.352, 0.182, 17.999]]}, "notes_on_the_results": {"doubts": ["Of the bare film. A start with moments didn't settle or gave no result, so a lower magnetic state may be missed.", "Of the bare film. It has moments in r²SCAN, unlike the bulk in these runs. r²SCAN tends to overestimate a metal's moments, so they may be too large or spurious.", "Of the bare film. The methods differ by over half on the largest moment, which is part of their spread."]}, "run_times": ["r²SCAN relaxation of a bulk crystal, in VASP, 2 runs (1 atoms): 13 to 29 s each on 16 vCPUs (AMD EPYC).", "r²SCAN bands of a bulk crystal, in VASP (1 atoms): 200 s on 16 vCPUs (AMD EPYC).", "PBEsol relaxation of a bulk crystal, in VASP, 2 runs (1 atoms): 6 to 26 s each on 16 vCPUs (AMD EPYC).", "PBEsol bands of a bulk crystal, in VASP (1 atoms): 95 s on 16 vCPUs (AMD EPYC).", "RPBE relaxation of a bulk crystal, in VASP, 2 runs (1 atoms): 7 to 15 s each on 16 vCPUs (AMD EPYC).", "RPBE bands of a bulk crystal, in VASP (1 atoms): 379 s on 16 vCPUs (AMD EPYC).", "PBEsol bands with spin–orbit coupling of a bulk crystal, in VASP (1 atoms): 740 s on 16 vCPUs (AMD EPYC).", "PBEsol relaxation of a film, in VASP, 10 runs (8 to 9 atoms): 43 to 1,532 s each on 16 vCPUs (AMD EPYC, Intel Xeon).", "r²SCAN relaxation of a film, in VASP, 4 runs (8 to 9 atoms): 339 to 953 s each on 16 vCPUs (AMD EPYC).", "r²SCAN single point of a film, in VASP, 9 runs (8 to 9 atoms): 393 to 1,521 s each on 16 vCPUs (AMD EPYC).", "r²SCAN bands of a film, in VASP, 2 runs (8 to 9 atoms): 799 to 1,954 s each on 16 vCPUs (AMD EPYC).", "r²SCAN single point of a bulk crystal, in VASP (1 atoms): 80 s on 16 vCPUs (AMD EPYC).", "PBEsol bands of a film, in VASP, 2 runs (8 to 9 atoms): 503 to 640 s each on 16 vCPUs (AMD EPYC, Intel Xeon).", "PBEsol single point of a film, in VASP, 2 runs (8 atoms): 286 to 307 s each on 16 vCPUs (AMD EPYC).", "PBEsol single point of a bulk crystal, in VASP (1 atoms): 35 s on 16 vCPUs (Intel Xeon).", "RPBE bands of a film, in VASP, 2 runs (8 to 9 atoms): 314 to 918 s each on 16 vCPUs (AMD EPYC, Intel Xeon).", "RPBE single point of a film, in VASP, 2 runs (8 atoms): 300 to 318 s each on 16 vCPUs (AMD EPYC, Intel Xeon).", "RPBE single point of a bulk crystal, in VASP (1 atoms): 23 s on 16 vCPUs (Intel Xeon).", "PBEsol bands with spin–orbit coupling of a film, in VASP, 2 runs (8 to 9 atoms): 1,310 to 1,387 s each on 16 vCPUs (AMD EPYC).", "PBEsol relaxation of a film, in VASP, which ended unfinished, 2 runs (9 atoms): 836 to 912 s each on 16 vCPUs (Intel Xeon).", "r²SCAN relaxation of a molecule, in VASP, 2 runs (2 atoms): 26 to 31 s each on 16 vCPUs (AMD EPYC).", "r²SCAN single point of a molecule, in VASP (2 atoms): 12 s on 16 vCPUs (AMD EPYC).", "PBEsol relaxation of a molecule, in VASP, 2 runs (2 atoms): 6 to 11 s each on 16 vCPUs (AMD EPYC, Intel Xeon).", "PBEsol single point of a molecule, in VASP (2 atoms): 7 s on 16 vCPUs (AMD EPYC).", "RPBE relaxation of a molecule, in VASP, 2 runs (2 atoms): 6 to 25 s each on 16 vCPUs (AMD EPYC).", "RPBE single point of a molecule, in VASP (2 atoms): 8 s on 16 vCPUs (AMD EPYC)."]}